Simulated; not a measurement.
{"formula": "K4SnO4", "space_group": "P-1", "property": "point defect", "of": {"defect": "V on Sn's site"}, "method": {"name": "r²SCAN supercell at one k-point, searched from several starting structures in PBEsol, relaxed in VASP, given its energies by single points in our DFT code, corrected for its size, and set against HSE06's band edges", "program": "VASP 6.6.1 for the supercells' structures, with our DFT code for their energies, our DFT code for the band edges and the permittivity, and pydefect 0.10.1 for the correction", "known_error": "Twenty-nine levels of Ti to Cu, nearly all in tetrahedral semiconductors, were 0.2 eV from measured ones on average, but both in gaps of over 3.5 eV were 0.8 too high; formation energies were 0.5 eV off for Schottky and Frenkel pairs, nearly all in halides, and a like calculation of neutral oxygen vacancies was 0.8 eV off. All those tests but the oxygen vacancies' had VASP's energies for the supercells, and not our DFT code's. The cells weren't relaxed again in our DFT code, which would usually change the energies only slightly. A capture's relaxation and emission peak are more sensitive to that."}, "notes": ["Charges from +1 to −1 were calculated, in a supercell of 54 atoms whose images lie 10.7 Å apart. There, at one mean-value k-point, away from Γ, VASP relaxed 13 defect structures with PBEsol, and then, with r²SCAN, the best at each charge that the defect held. A relaxation stops, often at its first step in the second functional, once it is predicted to gain under 4 meV more in the first or 8 meV in the second, and that gain is counted. One that runs out of steps may have up to 50 meV left. The size correction (after Kumagai and Oba) uses a static permittivity of 6.7 to 8.1 by axis.", "Where V has a partly filled d or f shell, its levels are less sure, since r²SCAN misplaces such a shell.", "The remaining notes are on the crystal's structure and ground state.", "The gap in r²SCAN is typically 20 to 30% too narrow, by our tests."], "caution": "Some of these results are doubtful; see the notes after them.", "values": {"host_band_gap_eV": 4.01, "stable_charges": [1, 0], "further_charges_may_be_stable": true, "transition_levels": [{"charges": "+1/0", "above_valence_band_eV": 3.11, "below_conduction_band_eV": 0.9, "kind": "electron localised at the defect"}], "formation_energy_with_fermi_level_at_valence_band_top_eV": {"+1": -3.44, "0": -0.34}, "formation_energy_with_fermi_level_in_mid_gap_eV": -1.44, "growth_for_these_energies": {"favours_the_defect": "most", "chemical_potentials_from_elements_at_0_K_eV": {"V": -5.5, "Sn": -1.6}, "in_equilibrium_with": ["solid K₂O from the Materials Project", "solid K₄SnO₃ from the Materials Project", "solid K₃VO₄ from the Materials Project"]}, "unpaired_electrons": {"+1": 0, "0": 1}, "capture_of_a_carrier": {"charge_before": 0, "captures": "hole", "zero_phonon_line_eV": 3.11, "relaxation_energy_eV": 1.12, "mean_phonon_energy_meV": 75, "huang_rhys_factor": 15.0, "classical_barrier_to_nonradiative_capture_eV": 0.88, "emission_peak_if_radiative_eV": 1.98, "emission_width_at_300_K_eV": 0.72}}, "structure": {"cell": {"a": 6.502, "b": 6.516, "c": 9.736, "alpha": 71.77, "beta": 79.76, "gamma": 67.15}, "sites": [["K", "2i", 0.2224, 0.4604, 0.1157], ["K", "2i", 0.2417, 0.2622, 0.5258], ["K", "2i", 0.2573, 0.9129, 0.3314], ["K", "2i", 0.2746, 0.0112, 0.9409], ["Sn", "2i", 0.2785, 0.6549, 0.7467], ["O", "2i", 0.0327, 0.7964, 0.8787], ["O", "2i", 0.1324, 0.66, 0.585], ["O", "2i", 0.4641, 0.3419, 0.8544], ["O", "2i", 0.4679, 0.8468, 0.6921]], "relaxed_in": "r²SCAN", "starting_structure": "a measured one from the Crystallography Open Database"}, "ground_state": {"method": "r²SCAN", "program": "our DFT code", "energy_above_hull_meV_per_atom": 0, "magnetic_order": "none"}, "notes_on_the_results": {"notes": ["Its formation energy is below zero at every Fermi level, so either the crystal takes up this defect in bulk, or a competing phase that would limit it isn't listed.", "Aligned by the mean electrostatic potential, HSE06's valence-band top lies 0.77 eV below r²SCAN's, and its conduction-band bottom 0.29 eV above r²SCAN's, whose gap is 2.96 eV with the supercell's settings. These values leave out spin–orbit coupling, which hardly changes the ground state's gap. Unless it is said below, a deep level stays put while those edges move, so its depth changes by that edge's shift.", "The formation energies and levels are from single points in our DFT code with r²SCAN, at the same k-point, on the structures that VASP relaxed: the perfect cell's and the defect's at a charge of +1, and also as the trapped electron distorts it. The elements' energies are our DFT code's too, as the chemical potentials are. The structures, the spins, the orbitals that decide which states count and the relaxation that follows a capture are VASP's. So are r²SCAN's own gap and band edges above, and the energy by which the perfect crystal traps a carrier, which therefore compares only roughly with the energies here.", "At the level (+1/0) the electron is localised on a single V (one with 4 O neighbours). Its energy is taken from the orbital that it fills, in the distorted cell with that orbital empty, since r²SCAN would spread it out, and moves with the conduction-band bottom from r²SCAN to HSE06. It isn't known whether the defect can turn negative, since no starting structure put a second electron into the first one's distortion.", "At a charge of +1, it has 4 O at 1.73 Å, where Sn had 4 O at 1.98 Å. At a charge of 0 the defect has the localised electron. 77% of its orbital is on one V. The V's 4 bonds to O, of 1.73 Å, lengthen by 0.08 Å.", "At a charge of 0 the defect can capture a hole from the valence-band top, which frees 3.11 eV. The atoms then move, by 2.2 amu^½ Å in mass-weighted distance, and give 1.12 eV to phonons, so the emission peaks at 1.98 eV. Of that relaxation, 0.44 eV is the correction for the cell's size, mostly for the ions' polarisation beyond it. The motion and its forces are only those within the cell. By the forces that set off that motion, the phonons' mean energy is 75 meV, and so the Huang–Rhys factor is 15. That makes the band 0.68 eV wide at half its height in the cold, and 0.72 eV at 300 K. The two states' parabolas cross 0.88 eV up, which is the classical barrier to capture without light. Any error in HSE06's gap passes into these energies. Stiff modes rule the phonons' mean energy, so the Huang–Rhys factor is a lower bound. This isn't the light of a transition within V's own d or f shells, which wasn't calculated. The hole is taken from its band's edge, though by this method it first traps itself in this crystal, by 0.78 eV, which would lower the zero-phonon line by as much. In our tests in GaN, this method's emission peaks were 0.15 to 0.9 eV too low.", "O₂ is taken as no richer than at 1000 K and 1 bar, and all else is at 0 K. With the Fermi level less than 3.44 eV above the valence-band top its energy is below zero, so it would form until it had pushed the Fermi level back.", "Only the nearest neighbours are listed, so longer bonds may be left out. HSE06 often makes so wide a gap too narrow, by a few tenths of an eV or, in the widest, by over 2 eV, so levels may lie further from one edge or both than is given, and one just inside the true gap may be missed. The edges' error also passes into the formation energies of charged states, and of those with a shallow or localised carrier."]}, "run_times": {"this_property": ["Our DFT code, r²SCAN single point, 4 runs: from 11 s (18 atoms, 32 k-points) to 34 s (54 atoms, 1 k-point) on 4 vCPUs, summing to 84 s.", "Our DFT code, HSE06 single point with band energies (18 atoms, 32 k-points, bands at 1 k-point): 6.8 min on 16 vCPUs (AMD EPYC).", "Our DFT code, r²SCAN single point with band energies (18 atoms, 60 k-points, bands at 4 k-points): 9 s on 16 vCPUs (AMD EPYC).", "Our DFT code, r²SCAN DFPT Γ-point phonons, permittivity and Born charges with their ground state (18 atoms, 32 k-points, further k-points of its own for the field's response): 52 s on 16 vCPUs (AMD EPYC).", "pydefect, finite-size charge corrections, 15 runs: 2 to 3 s each on 4 vCPUs, summing to 34 s.", "Our DFT code, r²SCAN single point with band energies (18 atoms, 60 k-points, bands at 13 k-points): 22 s on 4 vCPUs (Intel Xeon).", "Its runs, timed or not, include those on the perfect crystal, and any on an element, but not those behind its hull of competing phases."]}}